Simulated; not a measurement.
{"title": "First ligand exchange, on amorphous SiO₂ with 4.1 OH per nm²: SiH₃Cl binds at O–H and loses Cl as HCl", "sort": "first ligand exchange", "process": "Steps of this sort occur in a precursor's half-cycle of atomic layer deposition. These molecules and this surface are one of many combinations that were calculated for comparison, and need not be a working process.", "equation": "O–H* + SiH₃Cl → O–SiH₃* + HCl", "notation": "A star marks what is bound to the surface.", "surface": "amorphous SiO₂ with 4.1 OH per nm²", "molecules": ["SiH₃Cl, chlorosilane", "HCl, hydrogen chloride"], "series": [{"series": "on several surfaces: SiH₃Cl binds at X–H and loses Cl as HCl", "what_changes": "the surface", "here": "amorphous SiO₂ with 4.1 OH per nm²"}, {"series": "on amorphous SiO₂ with 4.1 OH per nm²: SiH₃L binds at O–H and loses L as HL", "what_changes": "the ligand L", "here": "Cl"}, {"series": "on amorphous SiO₂ with 4.1 OH per nm²: a precursor of Si binds at O–H and loses Cl as HCl", "what_changes": "the rest of the precursor", "here": "SiH₃Cl"}, {"series": "on amorphous SiO₂ with 4.1 OH per nm²: SiH₃Cl binds at O–H and loses L as HL", "what_changes": "which ligand L reacts", "here": "Cl"}], "method": {"slab": "The slab was cut from a glass that the learned potential PET-MAD-S 1.6 quenched from the melt, and that r²SCAN+rVV10 relaxed to zero stress. Its lower part is held, and the cut bonds there are capped with H or OH. That potential chose which silanols to condense, and annealed the top, and r²SCAN+rVV10 then chose among several forms. This is one patch of 1.5 nm² of one glass, whose sites differ from each other and from other patches'. It has strained small rings, and hollows about 5 Å deep. For this record DFT relaxed all but the 34 held atoms of the slab's 101 (Si₂₉H₁₂O₆₀), in a periodic cell of 12.05 by 12.04 Å at 91° (1.45 nm²) that is 27.5 Å high. Any DFT that went into making the slab beforehand, as for its lattice constants, was done in our DFT code, another plane-wave PAW code.", "dft": "Plane-wave PAW DFT in VASP 6.6.1, with a cutoff of 500 eV, the Γ point alone, Gaussian smearing of 0.01 eV and a dipole correction. Each gas is one molecule in a box, at the same cutoff. The PAW datasets are VASP's Cl_h, H_GW, O_GW_new and Si, whose projectors are applied in real space on slabs. Structures were converged on r²SCAN+rVV10's own forces, to 0.03 eV/Å unless a doubt says otherwise, by our optimiser, in which a learned potential only chooses the next point. Each energy is then a single point from a fresh start, with its total moment held at a whole number. Where a closed shell on a slab had orbitals that polarise easily, or a narrow gap, a start with opposed moments was tried too, and a triplet if that won, if the gap was narrow or, in r²SCAN+rVV10, if one atom had filled and empty levels close together. A molecule with a small gap was tried at other total moments. Other methods began from r²SCAN+rVV10's moments, and on a slab kept an open shell's total. The lowest state is given, and that search can miss a lower one. The values in HSE06-D3(BJ), rev-vdW-DF2 and RPBE are such single points on r²SCAN+rVV10's structures, and not those methods' own minima or saddles. RPBE has no dispersion term, so can put a state that dispersion binds, as it does a large adsorbed molecule, far too high. Short launches in RPBE start each run, seed its spins, and print the charges of r²SCAN+rVV10's orbitals, which they then hold still. Their energies and forces, of which VASP can warn, aren't used.", "search": "Paths were searched with the potential PET-MAD (PET-MAD-S 1.6, learned from r²SCAN without spin), with D3(BJ) added. From 7 choices of reacting atoms it relaxed 224 poses with the bonds half made, tried to climb from 35 of them to saddles, and drove the bonds from 20 other starts, and found 29 paths, repeats included. The choices were of these sorts: at an OH bonded to one Si, with that group's own hydrogen; at an OH bonded to one Si, whose proton is passed on by an OH bonded to one Si. A second learned potential made 190 further searches for saddles and relaxed 200 poses of the adsorbed gas. The path that is given began as the second potential's proposal. 10 of the lowest paths were then tried in DFT. The record gives one that runs downhill from the gas if there is one, and otherwise the lowest, preferring those without side reactions. Each saddle has a negative curvature in DFT, and was followed down on both sides. A lower path, or another reaction altogether, may exist. Any barrier between the gas and the path's start wasn't searched for in DFT.", "clusters": "A value “on a cluster” is the slab's in HSE06-D3(BJ), plus the named method's less HSE06-D3(BJ)'s on H7ClOSi2, which is cut from each structure around the reacting atoms, with H on its 3 cut bonds. A gas is its own cluster. Those runs are PySCF's, all-electron and scalar-relativistic (X2C), with density fitting and no counterpoise correction. The functionals are in x2c-TZVPPall with added diffuse functions, and the VV10 and rVV10 terms are evaluated on densities that were converged without them. CCSD(T) is on restricted Hartree–Fock orbitals in x2c-TZVPPall, with a frozen core, and without the empty natural orbitals that MP2 and HSE06 hardly fill. MP2 adds those orbitals and the step to x2c-QZVPPall with diffuse functions, without extrapolating. Whatever the cluster leaves out, such as most of a molecule's binding by dispersion, stays the hybrid's. As a test of the cut, the change from r²SCAN+rVV10 to HSE06-D3(BJ) in the barrier differs by 0.10 eV between cluster and slab, or 11% of that value. In six other cases, ωB97M-V's values on a cluster lay a mean 0.07 eV (6%) from its values on the whole slab in our DFT code, mostly binding more, and 0.19 eV (25%) for one adsorption.", "zero_point_terms": "They are harmonic, from the vibrations of 8 atoms at and around the reacting bonds, with all the others held. Each is for r²SCAN+rVV10's own states, and needn't suit a method whose value is between others. DFT's are from central differences of 0.03 Å, which soften the turning of an X–H, so that a free H₂'s or HF's reads up to about 200i cm⁻¹. "}, "known_errors": ["This sort of step missed our check against measurements. Against 4 measured apparent activation energies, of silanes with silica's OH and of water with Al–CH₃, with zero-point terms added, r²SCAN+rVV10 was off by 0.27 eV on average (31% of their mean size), and too low in 2. On the same structures the error was 0.26 eV (30%) in HSE06-D3(BJ), 0.28 eV (33%) in rev-vdW-DF2, 0.48 eV (56%) in RPBE. Of 5 differences over 0.3 eV between those cases, r²SCAN+rVV10 had the right sign in 3, and was off by 0.45 eV (55%) on average. One reference was measured in supercritical CO₂, and one is our slope through two measured rates. No barrier of a metal precursor, or on a nitride, was checked. As a rough test of energies, one molecule's ligand exchanges in r²SCAN+rVV10 released this share of a whole cycle's measured heat, which includes the film's condensation: 72% for Al₂O₃. These checks, and any counts of repeated searches, are from calculations in our DFT code, another code. On our DFT code's structures for 81 cases, VASP's barriers and energies differed from that code's by a mean 0.016 eV in r²SCAN+rVV10 (1.4% of their mean size), by 0.009 eV or less in HSE06-D3(BJ) and RPBE (under 1%), and by 0.031 eV in rev-vdW-DF2 (3%). In the 38 quickest of 64 cases that were repeated whole, r²SCAN+rVV10's values differed by a median 0.013 eV (1%). But three of those searches ended with another path or site, and had values up to fourfold, or 1.5 eV, apart.", "In 97 random steps of this kind, searched with one potential, a second search with twice the tries found a path more than 0.1 eV lower, or one with no barrier, in 16, where barriers averaged 0.9 eV. Three slower ones hadn't ended, and neither search can find a mechanism that wasn't among its routes.", "In our DFT code, a finer k-mesh moved barriers and reaction energies by under 0.01 eV on average (under 1%), and by 0.17 eV at most.", "Energies are electronic ones, extrapolated to no smearing, with no zero-point, thermal or entropy terms and no spin–orbit coupling. They hold for this slab and coverage, and the slab's size wasn't varied for this case."], "reacting_bonds": {"site_and_mechanism": "at an OH bonded to one Si, with that group's own hydrogen", "bonds_to_form": ["H101–Cl106", "Si102–O100"], "bonds_to_break": ["O100–H101", "Si102–Cl106"]}, "outcome": "One saddle was found on the path.", "values": [{"quantity": "barrier", "definition": "The energy of the saddle less that of the adsorbed complex. The path itself starts 0.19 eV above the latter, and no barrier between those two was calculated.", "eV": {"r²SCAN+rVV10": 0.95, "CCSD(T) on a cluster": 1.17, "HSE06-D3(BJ)": 1.09, "rev-vdW-DF2": 0.99, "RPBE": 1.12, "ωB97M-V on a cluster": 1.09}, "agreement": "The slab's 3 methods with dispersion span 0.14 eV, or 15% of r²SCAN+rVV10's value.", "zero_point_term_to_add_eV": {"r²SCAN+rVV10": 0.03}}, {"quantity": "saddle's energy from the gas", "definition": "The energy of the saddle less that of the reactants apart. It's negative where the saddle lies below the gas's level.", "eV": {"r²SCAN+rVV10": 0.4, "CCSD(T) on a cluster": 0.55, "HSE06-D3(BJ)": 0.45, "rev-vdW-DF2": 0.44, "RPBE": 1.2, "ωB97M-V on a cluster": 0.46}, "agreement": "The slab's 3 methods with dispersion agree on the sign, and span 0.05 eV, or 12% of r²SCAN+rVV10's value. RPBE, without dispersion, has the same sign as r²SCAN+rVV10.", "zero_point_term_to_add_eV": {"r²SCAN+rVV10": 0.06}}, {"quantity": "reverse barrier", "definition": "The energy of the saddle less that of the path's end.", "eV": {"r²SCAN+rVV10": 0.95, "CCSD(T) on a cluster": 1.18, "HSE06-D3(BJ)": 0.99, "rev-vdW-DF2": 0.92, "RPBE": 1.04, "ωB97M-V on a cluster": 1.06}, "agreement": "The slab's 3 methods with dispersion span 0.07 eV, or 7% of r²SCAN+rVV10's value.", "zero_point_term_to_add_eV": {"r²SCAN+rVV10": 0.08}}, {"quantity": "largest rise", "definition": "Each method's own largest rise from one state to a later one, between the reactants and the products, among the states that it calculated. In r²SCAN+rVV10 it's from the adsorbed complex to the saddle.", "eV": {"r²SCAN+rVV10": 0.95, "CCSD(T) on a cluster": 1.17, "HSE06-D3(BJ)": 1.09, "rev-vdW-DF2": 0.99, "RPBE": 1.2, "ωB97M-V on a cluster": 1.09}, "agreement": "The slab's 3 methods with dispersion span 0.14 eV, or 15% of r²SCAN+rVV10's value.", "zero_point_term_to_add_eV": {"r²SCAN+rVV10": 0.03}}, {"quantity": "adsorption energy", "definition": "The energy of the adsorbed complex less that of the reactants apart. It's negative where the gas binds, before it reacts. Places near the reacting sites were searched, and DFT also began from the lowest pose of a separate search over the whole face.", "eV": {"r²SCAN+rVV10": -0.56, "CCSD(T) on a cluster": -0.63, "HSE06-D3(BJ)": -0.64, "rev-vdW-DF2": -0.55, "RPBE": 0.07, "ωB97M-V on a cluster": -0.63}, "agreement": "The slab's 3 methods with dispersion agree on the sign, and span 0.09 eV, or 16% of r²SCAN+rVV10's value. RPBE, without dispersion, has the opposite sign to r²SCAN+rVV10.", "zero_point_term_to_add_eV": {"r²SCAN+rVV10": 0.03}}, {"quantity": "reaction energy", "definition": "The energy of the products apart less that of the reactants apart. It's negative where the step releases energy. The surface after was relaxed from this path's end, and may not be in its lowest form.", "eV": {"r²SCAN+rVV10": -0.12, "CCSD(T) on a cluster": -0.23, "HSE06-D3(BJ)": -0.13, "rev-vdW-DF2": -0.07, "RPBE": 0.2, "ωB97M-V on a cluster": -0.18}, "agreement": "The slab's 3 methods with dispersion agree on the sign, and span 0.06 eV, or 50% of r²SCAN+rVV10's value. RPBE, without dispersion, has the opposite sign to r²SCAN+rVV10.", "zero_point_term_to_add_eV": {"r²SCAN+rVV10": -0.07}}, {"quantity": "reaction energy to the lowest product found", "definition": "The same equation's energy, to the lowest product of a separate search over sites and conformers, which a learned potential proposed and DFT relaxed. No path to that product was calculated. This case's series take this value. Its route or site, before it relaxed: at an OH bonded to one Si, with that group's own hydrogen. In it O92 is bonded to Si71 and Si102; Si102 is bonded to H105, H103, H104 and O92.", "eV": {"r²SCAN+rVV10": -0.2, "HSE06-D3(BJ)": -0.25, "rev-vdW-DF2": -0.21, "RPBE": 0.08}, "agreement": "The slab's 3 methods with dispersion agree on the sign, and span 0.05 eV, or 25% of r²SCAN+rVV10's value. RPBE, without dispersion, has the opposite sign to r²SCAN+rVV10."}, {"quantity": "reaction energy before anything leaves", "definition": "The energy of the path's end less that of the reactants apart.", "eV": {"r²SCAN+rVV10": -0.56, "CCSD(T) on a cluster": -0.63, "HSE06-D3(BJ)": -0.54, "rev-vdW-DF2": -0.48, "RPBE": 0.15, "ωB97M-V on a cluster": -0.6}, "agreement": "The slab's 3 methods with dispersion agree on the sign, and span 0.08 eV, or 14% of r²SCAN+rVV10's value. RPBE, without dispersion, has the opposite sign to r²SCAN+rVV10.", "zero_point_term_to_add_eV": {"r²SCAN+rVV10": -0.02}}, {"quantity": "desorption energy of what leaves", "definition": "The energy of the products apart less that of the path's end. It includes the surface's relaxation afterwards, and no barrier to it was searched for.", "eV": {"r²SCAN+rVV10": 0.44, "CCSD(T) on a cluster": 0.4, "HSE06-D3(BJ)": 0.41, "rev-vdW-DF2": 0.41, "RPBE": 0.05, "ωB97M-V on a cluster": 0.42}, "agreement": "The slab's 3 methods with dispersion agree on the sign, and span 0.03 eV, or 7% of r²SCAN+rVV10's value. RPBE, without dispersion, has the same sign as r²SCAN+rVV10.", "zero_point_term_to_add_eV": {"r²SCAN+rVV10": -0.05}}], "rate_constants": {"about": "log₁₀ of rates in s⁻¹ over one saddle at one site, by harmonic transition-state theory. Each takes its method's energies, and r²SCAN+rVV10's quantum vibrations of the atoms that the zero-point terms cover, with those under 50 cm⁻¹ raised to that. The spread is that of the methods with dispersion. It isn't the whole error, since tunnelling, other paths, anharmonic motion and the other atoms' entropy are left out. None is given where a barrier is too low for the theory, or from a molecule that the method binds by under 3kT. They haven't been checked against measurements, and aren't rates of growth or etching.", "tables": [{"of": "From the gas over the saddle. It's for a free site and an ideal gas at 1 Torr, and holds while adsorbed molecules mostly desorb again. None is given where they would mostly fill the site.", "rates": [{"celsius": 100, "log10_per_second": {"r²SCAN+rVV10": -5.6, "CCSD(T) on a cluster": -7.6, "HSE06-D3(BJ)": -6.3, "rev-vdW-DF2": -6.1, "RPBE": -16.4, "ωB97M-V on a cluster": -6.4}, "spread_in_decades": 2.0}, {"celsius": 200, "log10_per_second": {"r²SCAN+rVV10": -4.2, "CCSD(T) on a cluster": -5.8, "HSE06-D3(BJ)": -4.8, "rev-vdW-DF2": -4.7, "RPBE": -12.7, "ωB97M-V on a cluster": -4.9}, "spread_in_decades": 1.6}, {"celsius": 300, "log10_per_second": {"r²SCAN+rVV10": -3.3, "CCSD(T) on a cluster": -4.6, "HSE06-D3(BJ)": -3.8, "rev-vdW-DF2": -3.7, "RPBE": -10.3, "ωB97M-V on a cluster": -3.8}, "spread_in_decades": 1.3}, {"celsius": 400, "log10_per_second": {"r²SCAN+rVV10": -2.6, "CCSD(T) on a cluster": -3.7, "HSE06-D3(BJ)": -3.0, "rev-vdW-DF2": -2.9, "RPBE": -8.6, "ωB97M-V on a cluster": -3.1}, "spread_in_decades": 1.1}]}, {"of": "From the adsorbed complex over the saddle. The molecule can desorb instead, so this doesn't rank gases by how readily they react.", "rates": [{"celsius": 100, "log10_per_second": {"r²SCAN+rVV10": -2.0, "CCSD(T) on a cluster": -4.9, "HSE06-D3(BJ)": -3.8, "rev-vdW-DF2": -2.4, "RPBE": null, "ωB97M-V on a cluster": -3.8}, "spread_in_decades": 2.9}, {"celsius": 200, "log10_per_second": {"r²SCAN+rVV10": 0.8, "CCSD(T) on a cluster": -1.5, "HSE06-D3(BJ)": -0.7, "rev-vdW-DF2": 0.4, "RPBE": null, "ωB97M-V on a cluster": -0.6}, "spread_in_decades": 2.3}, {"celsius": 300, "log10_per_second": {"r²SCAN+rVV10": 2.6, "CCSD(T) on a cluster": 0.7, "HSE06-D3(BJ)": 1.4, "rev-vdW-DF2": 2.3, "RPBE": null, "ωB97M-V on a cluster": 1.4}, "spread_in_decades": 1.9}, {"celsius": 400, "log10_per_second": {"r²SCAN+rVV10": 3.8, "CCSD(T) on a cluster": 2.2, "HSE06-D3(BJ)": 2.8, "rev-vdW-DF2": 3.6, "RPBE": null, "ωB97M-V on a cluster": 2.8}, "spread_in_decades": 1.6}]}, {"of": "Backwards from the path's end over the saddle. The molecule can desorb instead, so this doesn't rank gases by how readily they react.", "rates": [{"celsius": 100, "log10_per_second": {"r²SCAN+rVV10": -2.2, "CCSD(T) on a cluster": -5.3, "HSE06-D3(BJ)": -2.8, "rev-vdW-DF2": -1.7, "RPBE": null, "ωB97M-V on a cluster": -3.6}, "spread_in_decades": 3.6}, {"celsius": 200, "log10_per_second": {"r²SCAN+rVV10": 0.7, "CCSD(T) on a cluster": -1.7, "HSE06-D3(BJ)": 0.3, "rev-vdW-DF2": 1.1, "RPBE": null, "ωB97M-V on a cluster": -0.4}, "spread_in_decades": 2.8}, {"celsius": 300, "log10_per_second": {"r²SCAN+rVV10": 2.6, "CCSD(T) on a cluster": 0.7, "HSE06-D3(BJ)": 2.3, "rev-vdW-DF2": 3.0, "RPBE": null, "ωB97M-V on a cluster": 1.7}, "spread_in_decades": 2.3}, {"celsius": 400, "log10_per_second": {"r²SCAN+rVV10": 4.0, "CCSD(T) on a cluster": 2.3, "HSE06-D3(BJ)": 3.7, "rev-vdW-DF2": 4.3, "RPBE": null, "ωB97M-V on a cluster": 3.2}, "spread_in_decades": 2.0}]}]}, "notes": ["HSE06-D3(BJ)'s exact exchange is on VASP's coarser grid (PRECFOCK = Fast). "], "states": {"about": "All of these are r²SCAN+rVV10's, unless a key names another method. An atom's number is its place in the cell, and a bonded neighbour is any atom within about 1.3 times the sum of the covalent radii, which at a saddle can be a mere contact. Energies count from the surface before the step, with any arriving gas far away. An imaginary wavenumber is from DFT's curvature along a direction that the optimiser's model gave, so its size is roughly a lower limit. Stiff vibrations are the harmonic ones above 1300 cm⁻¹, of the atoms around the reacting bonds alone. A slab's gap and edges are those of the whole thin slab at its k-points, surface states and underside included, so they aren't the material's own. Where a molecule has no bound empty level, its LUMO is a state of its box. The dipole is the whole cell's, and is positive where its positive end is on top. Bader's charges are from VASP's smooth valence density, in basins that critic2 found, and in tests lay up to 0.23 e from those of our DFT code (about 6% of Si's, and 10% of H's). ", "in_order": [{"state": "the surface before the step", "is": "a minimum", "lengths_Å": {"O100–H101": 0.96}, "stiff_vibrations_per_cm": [3838], "bonded_neighbours_Å": {"O100": "H101 0.96, Si79 1.63", "H101": "O100 0.96"}, "bader_charges_e": {"O100": -1.49, "H101": 0.7}, "gap_eV": {"r²SCAN+rVV10": 6.2, "HSE06-D3(BJ)": 7.32}, "band_edges_from_the_vacuum_eV": {"r²SCAN+rVV10": {"highest_filled": -8.14, "lowest_empty": -1.94}, "HSE06-D3(BJ)": {"highest_filled": -9.09, "lowest_empty": -1.78}}, "dipole_e_Å": -0.5}, {"state": "the arriving gas", "is": "a molecule of SiH₃Cl", "lengths_Å": {"Si102–Cl106": 2.05}, "stiff_vibrations_per_cm": [2242, 2255, 2255], "bonded_neighbours_Å": {"Si102": "H103 1.48, H105 1.48, H104 1.48, Cl106 2.05", "Cl106": "Si102 2.05"}, "bader_charges_e": {"Si102": 2.67, "Cl106": -0.77}, "homo_lumo_gap_eV": {"r²SCAN+rVV10": 7.32, "HSE06-D3(BJ)": 7.89}}, {"state": "the adsorbed complex", "is": "a minimum off the path, the lowest that was found with the gas whole, which may lie at another site", "energy_eV": -0.56, "lengths_Å": {"Si102–Cl106": 2.09, "Si102–O94": 3.07, "Cl106–H101": 2.73}, "stiff_vibrations_per_cm": [2248, 2268, 2279, 3787], "bonded_neighbours_Å": {"O94": "H95 0.97, Si72 1.61", "H101": "O100 0.96", "Si102": "H104 1.47, H103 1.47, H105 1.48, Cl106 2.09", "Cl106": "Si102 2.09"}, "bader_charges_e": {"O94": -1.5, "H101": 0.7, "Si102": 2.66, "Cl106": -0.77, "sum over the atoms from the gas": 0.01}, "gap_eV": {"r²SCAN+rVV10": 6.13, "HSE06-D3(BJ)": 6.95}, "dipole_e_Å": -0.49}, {"state": "the path's start", "is": "a minimum", "energy_eV": -0.36, "lengths_Å": {"H101–Cl106": 2.86, "Si102–O100": 3.16, "O100–H101": 0.98, "Si102–Cl106": 2.09}}, {"state": "the saddle", "is": "a saddle", "energy_eV": 0.4, "lengths_Å": {"H101–Cl106": 2.3, "Si102–O100": 1.99, "O100–H101": 0.97, "Si102–Cl106": 2.36}, "angles_deg": {"O100–H101–Cl106": 108, "Si102–Cl106–H101": 64, "H101–O100–Si102": 109, "Cl106–Si102–O100": 78}, "stiff_vibrations_per_cm": [2161, 2219, 2274, 3622], "bonded_neighbours_Å": {"O100": "H101 0.97, Si79 1.68, Si102 1.99", "H101": "O100 0.97", "Si102": "H103 1.47, H105 1.48, H104 1.49, O100 1.99, Cl106 2.36", "Cl106": "Si102 2.36"}, "bader_charges_e": {"O100": -1.53, "H101": 0.7, "Si102": 2.7, "Cl106": -0.75}, "gap_eV": {"r²SCAN+rVV10": 5.34, "HSE06-D3(BJ)": 6.12}, "dipole_e_Å": -0.8}, {"state": "the path's end", "is": "a minimum", "energy_eV": -0.56, "lengths_Å": {"H101–Cl106": 1.33, "Si102–O100": 1.65, "O100–H101": 2.54, "Si102–Cl106": 3.48}, "stiff_vibrations_per_cm": [2226, 2250, 2257, 2308], "bonded_neighbours_Å": {"O100": "Si79 1.61, Si102 1.65", "H101": "Cl106 1.33", "Si102": "H105 1.48, H103 1.48, H104 1.48, O100 1.65", "Cl106": "H101 1.33"}, "bader_charges_e": {"O100": -1.64, "H101": 0.43, "Si102": 2.79, "Cl106": -0.44}, "gap_eV": {"r²SCAN+rVV10": 6.29, "HSE06-D3(BJ)": 7.25}, "dipole_e_Å": -0.54}, {"state": "the surface after the step", "is": "a minimum", "lengths_Å": {"Si102–O100": 1.63}, "stiff_vibrations_per_cm": [2200, 2221, 2251], "bonded_neighbours_Å": {"O100": "Si79 1.60, Si102 1.63", "Si102": "H105 1.48, H104 1.48, H103 1.49, O100 1.63"}, "bader_charges_e": {"O100": -1.64, "Si102": 2.79}, "gap_eV": {"r²SCAN+rVV10": 6.18, "HSE06-D3(BJ)": 7.24}, "band_edges_from_the_vacuum_eV": {"r²SCAN+rVV10": {"highest_filled": -7.8, "lowest_empty": -1.62}, "HSE06-D3(BJ)": {"highest_filled": -8.68, "lowest_empty": -1.44}}, "dipole_e_Å": -0.28}, {"state": "the leaving gas", "is": "a molecule of HCl", "lengths_Å": {"H101–Cl106": 1.28}, "stiff_vibrations_per_cm": [2973], "bonded_neighbours_Å": {"H101": "Cl106 1.28", "Cl106": "H101 1.28"}, "bader_charges_e": {"H101": 0.3, "Cl106": -0.3}, "homo_lumo_gap_eV": {"r²SCAN+rVV10": 7.8, "HSE06-D3(BJ)": 8.31}}]}, "structures": {"about": "Positions in Å of the reacting groups and the atoms that hold them, with the vacuum along +z. The slab is periodic in its plane, so two bonded atoms may be printed a cell apart. The minima and saddles are r²SCAN+rVV10's.", "the path's start": "Si79 11.19 6.59 14.84; O100 11.22 5.31 15.84; H101 10.33 4.91 15.90; Si102 11.13 4.50 18.89; H103 12.52 4.51 18.42; H104 10.39 5.74 18.57; H105 11.05 4.19 20.33; Cl106 10.15 2.92 17.94", "the saddle": "Si79 11.18 6.68 14.83; O100 11.25 5.39 15.92; H101 11.21 4.48 15.59; Si102 10.37 5.46 17.70; H103 11.58 5.40 18.53; H104 10.17 6.89 17.32; H105 9.12 5.19 18.45; Cl106 10.36 3.15 17.26", "the path's end": "Si79 11.26 6.55 14.85; O100 11.49 5.26 15.79; H101 9.38 4.22 16.76; Si102 12.81 4.58 16.53; H103 12.75 3.12 16.35; H104 14.04 5.10 15.89; H105 12.80 4.92 17.97; Cl106 9.76 3.36 17.69"}, "run_times": ["search for the step's paths with the learned potential PET-MAD and D3(BJ) (106 atoms): 4,563 s on 16 vCPUs (AMD EPYC).", "first guesses at the step's saddles with the learned potential PET-MAD and D3(BJ) (106 atoms): 465 s on 16 vCPUs (AMD EPYC).", "searches for saddles and their ends with a learned potential, and not DFT, 3 runs (106 atoms): 55 to 309 s each on one shared H100.", "relaxations with a learned potential, and not DFT, 2 runs (104 to 106 atoms): 30 to 39 s each on one shared H100.", "checks of the proposed structures with the learned potential PET-MAD and D3(BJ), 2 runs (106 atoms): 50 to 219 s each on 8 vCPUs (AMD EPYC).", "search for the lowest product with the learned potential PET-MAD and D3(BJ) (106 atoms): 598 s on 16 vCPUs (AMD EPYC).", "single points of a molecule or a capped cluster in HSE06-D3(BJ), ωB97M-V, r²SCAN+rVV10, in a triple-zeta basis, in PySCF, 7 runs (2 to 11 atoms): 8 to 47 s each on 8 vCPUs (AMD EPYC, Intel Xeon).", "CCSD(T) of a molecule or a capped cluster in a triple-zeta basis, with MP2 in a quadruple-zeta one, in PySCF, 7 runs (2 to 11 atoms): 9 to 50 s each on 8 vCPUs (AMD EPYC, Intel Xeon)."]}